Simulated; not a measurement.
{"formula": "TiC", "space_group": "Fm-3m", "property": "relaxed structure and ground state", "method": {"name": "r²SCAN-L", "program": "VASP 6.6.1", "in_general": "The crystal is relaxed with density functional theory in VASP, a plane-wave PAW code, using r²SCAN-L, a meta-GGA functional that takes the density's Laplacian in place of the orbitals' kinetic energy, with spin. DFT starts from a learned potential's guess (PET-MAD or PET-OMat) where that lies near the starting structure, and from the starting structure too where the guess goes far. A few collinear magnetic orders are tried wherever a moment survives, and the relaxation keeps the starting symmetry unless such an order lowers it. All this is at 0 K, for perfectly ordered crystals, without zero-point energy, spin–orbit coupling, a Hubbard U or long-range dispersion forces. VASP gives the energies, forces and stresses, and our own optimiser moves the atoms and the cell, with the stress corrected for the finite cutoff. With moments it converges badly in VASP at these settings. In our tests on 16 small magnets a tenth of its runs failed, and only four crystals had a result after four or more hours on 16 CPUs. Four elements that it doesn't take here converged in it to energies that seem too low by over 0.1 eV per atom, and a compound could do the same.", "caveats": ["In our tests this functional took one or more elements, which it isn't run on, to energies that seem too low by over 0.1 eV per atom. A compound could do the same."]}, "values": {"volume_Å3_per_atom": 10.13, "density_g_per_cm3": 4.91, "formation_energy_eV_per_atom": -0.949, "band_gap_eV": 0.0, "magnetic_order": "none"}, "structure": {"cell": {"a": 4.328}, "sites": [["Ti", "4a", 0, 0, 0], ["C", "4b", 0.5, 0.5, 0.5]], "relaxed_in": "r²SCAN-L", "starting_structure": "a measured one from the Crystallography Open Database", "before_relaxation": {"space_group": "Fm-3m", "cell": {"a": 4.328}, "sites": [["Ti", "4a", 0, 0, 0], ["C", "4b", 0.5, 0.5, 0.5]]}}, "measured": ["Measured at an unlisted temperature: a = 4.328 Å (Acta Chemica Scandinavica A 32, 89, 1978; COD 9012564). The relaxed volume is the same."], "notes_on_the_results": {"notes": ["Relaxed TiC: space group Fm-3m, 2 atoms in the primitive cell, 10.13 Å³ per atom, 4.91 g/cm³", "Neighbours: Ti has 6 C at 2.16 Å and 12 Ti at 3.06 Å [TiC₆ octahedron]. C has 6 Ti at 2.16 Å.", "Formation energy: −0.949 eV per atom, from hcp Ti (space group P6_3/mmc) and graphite (space group P6_3/mmc).", "Magnetism: no moments. No lower state came from starting with parallel spins.", "Band gap (r²SCAN-L): none, so it is a metal. Its electrons could fill whole bands, but these overlap the next by at least 1.20 eV. The density of states at the Fermi level, averaged over about 0.1 eV, is 0.13 per eV per atom."]}, "run_times": {"this_calculation": ["VASP, r²SCAN-L single point, 3 runs (2 atoms, light settings): from 25 s (6×6×6 k-mesh, spin-polarised) to 35 s (12×12×12 k-mesh) on 16 vCPUs (AMD EPYC), summing to 92 s.", "The learned potential PET-OMat, finite-difference Hessian to precondition DFT's relaxation, 2 runs (2 atoms): 10 to 12 s each on 4 vCPUs (Intel Xeon).", "VASP, r²SCAN-L relaxation, 2 runs (2 atoms, 3 steps): 61 s (13×13×13 k-mesh) and 83 s (17×17×17 k-mesh) on 16 vCPUs (AMD EPYC).", "VASP, r²SCAN-L single point with band energies (2 atoms, 13×13×13 k-mesh, bands at 177 k-points): 46 s on 16 vCPUs (Intel Xeon).", "Together these used 77 vCPU-minutes."]}}